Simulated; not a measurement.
{"formula": "K2SiO3", "space_group": "P2_1/c", "property": "relaxed structure and ground state", "method": {"name": "AM05", "program": "VASP 6.6.1", "in_general": "The crystal is relaxed with density functional theory in VASP, a plane-wave PAW code, using AM05, a GGA functional, with spin. DFT starts from a learned potential's guess (PET-MAD or PET-OMat) where that lies near the starting structure, and from the starting structure too where the guess goes far. A few collinear magnetic orders are tried wherever a moment survives, and the relaxation keeps the starting symmetry unless such an order lowers it. All this is at 0 K, for perfectly ordered crystals, without zero-point energy, spin–orbit coupling, a Hubbard U or long-range dispersion forces. VASP gives the energies, forces and stresses, and our own optimiser moves the atoms and the cell, with the stress corrected for the finite cutoff."}, "structure": {"cell": {"a": 6.267, "b": 13.283, "c": 15.818, "beta": 108.2}, "sites": [["K", "4e", -0.0018, 0.0942, 0.4177], ["K", "4e", 0.0892, 0.1353, 0.8643], ["K", "4e", 0.1228, 0.6779, 0.2964], ["K", "4e", 0.2743, 0.5817, 0.5244], ["K", "4e", 0.366, 0.5149, 0.7879], ["K", "4e", 0.4558, 0.6742, 0.9847], ["Si", "4e", 0.1536, 0.1418, 0.6418], ["Si", "4e", 0.2724, 0.1381, 0.1113], ["Si", "4e", 0.4572, 0.2331, 0.2955], ["O", "4e", 0.0833, 0.6097, 0.8466], ["O", "4e", 0.1084, 0.0471, 0.1196], ["O", "4e", 0.1165, 0.2565, 0.5937], ["O", "4e", 0.29, 0.7458, 0.6419], ["O", "4e", 0.2599, 0.0671, 0.5854], ["O", "4e", 0.2862, 0.1842, 0.3425], ["O", "4e", 0.3427, 0.1596, 0.7438], ["O", "4e", 0.3989, 0.1253, 0.0377], ["O", "4e", 0.4686, 0.1577, 0.2109]], "relaxed_in": "AM05", "starting_structure": "a measured one from the Crystallography Open Database", "before_relaxation": {"space_group": "P2_1/c", "cell": {"a": 6.27, "b": 12.808, "c": 15.788, "beta": 107.47}, "sites": [["K", "4e", 0.0203, 0.1136, 0.4194], ["K", "4e", 0.1092, 0.1185, 0.8619], ["K", "4e", 0.1189, 0.6938, 0.3005], ["K", "4e", 0.2738, 0.5856, 0.5283], ["K", "4e", 0.3442, 0.5062, 0.7802], ["K", "4e", 0.4253, 0.645, 0.9961], ["Si", "4e", 0.1718, 0.1206, 0.6372], ["Si", "4e", 0.2729, 0.1506, 0.1034], ["Si", "4e", 0.467, 0.245, 0.2875], ["O", "4e", 0.0604, 0.5869, 0.8501], ["O", "4e", 0.1018, 0.0627, 0.1131], ["O", "4e", 0.1327, 0.2363, 0.5846], ["O", "4e", 0.28, 0.7324, 0.655], ["O", "4e", 0.2825, 0.0426, 0.5838], ["O", "4e", 0.3049, 0.1966, 0.3375], ["O", "4e", 0.3492, 0.1441, 0.7373], ["O", "4e", 0.3991, 0.1306, 0.0325], ["O", "4e", 0.4681, 0.1689, 0.2026]]}}, "values": {"volume_Å3_per_atom": 17.37, "density_g_per_cm3": 2.46, "band_gap_eV": 3.98, "least_direct_gap_eV": 3.98, "magnetic_order": "none"}, "measured": ["Measured at an unlisted temperature: a = 6.270 Å, b = 12.808 Å, c = 15.788 Å and β = 107.47° (Revue de Chimie Minerale 18, 593, 1981; COD 1530995). The relaxed volume is 3.4% larger. In the measured cell, the relaxed fractional coordinates put the farthest atom 0.48 Å from its measured place."], "notes_on_the_results": {"notes": ["Relaxed K₂SiO₃: space group P2_1/c, 72 atoms in the primitive cell, 17.37 Å³ per atom, 2.46 g/cm³", "Neighbours: K1 has 6 O (5 at 2.67 to 3.04 and 1 at 3.41 Å), 2 Si at 3.33 and 3.43 Å and 2 K at 3.42 and 3.45 Å [2 more O at 3.92 to 3.96 Å]. K2 has 6 O at 2.77 to 3.19 Å. K3 has 7 O at 2.61 to 3.38 Å and 2 Si at 3.28 and 3.29 Å [1 more O at 3.52 Å]. K4 has 6 O (5 at 2.60 to 2.85 and 1 at 3.35 Å), 1 Si at 3.23 Å and 1 K at 3.36 Å [1 more O at 3.85 Å]. K5 has 6 O at 2.57 to 2.87 Å. K6 has 5 O at 2.71 to 3.16 Å [1 more O at 3.46 Å]. Si1, Si2 and Si3 have 4 O at 1.61 to 1.69 Å [SiO₄ tetrahedron, angles 104 to 117°]. O1, O4 and O6 have 1 Si at 1.61 to 1.62 Å and 5 K at 2.57 to 3.19 Å. O2 has 1 Si at 1.62 Å and 5 K at 2.69 to 2.84 Å. O3 has 2 Si at 1.68 and 1.69 Å (133° apart) and 4 K (1 at 2.77 and 3 at 3.35 to 3.46 Å). O5 has 1 Si at 1.61 Å and 4 K at 2.66 to 2.77 Å. O7 and O9 have 2 Si at 1.69 Å (129 to 130° apart) and 2 K at 2.61 to 2.86 Å. O8 has 1 Si at 1.61 Å and 5 K (4 at 2.60 to 2.87 and 1 at 3.38 Å). The shortest Si–Si distance is 3.05 Å.", "DFT ends in this structure from a learned potential's guess, which lay near the starting structure.", "Elemental O couldn't be calculated in AM05, so there is no formation energy.", "Magnetism: no moments survive from a start with parallel spins.", "Band gap (AM05): 3.98 eV, direct, at Γ. The valence bands are as high at the zone-boundary point k = (0, 0.5, 0.5), to within 0.01 eV. Here k is in the reciprocal axes of the conventional cell."]}, "run_times": {"this_calculation": ["The learned potential PET-MAD, first guess at the structure, which DFT may not use (72 atoms): 20 s on 4 vCPUs (AMD EPYC).", "VASP, AM05 single point, 2 runs (72 atoms): 5.6 min (4 k-points, spin-polarised, light settings) and 15 min (20 k-points) on 32 vCPUs (Intel Xeon).", "The learned potential PET-OMat, finite-difference Hessian to precondition DFT's relaxation (72 atoms): 30 s on 4 vCPUs (AMD EPYC).", "VASP, AM05 relaxation (72 atoms, 4 k-points, 10 steps): 92 min on 32 vCPUs (Intel Xeon).", "VASP, AM05 single point with band energies (72 atoms, 8 k-points, bands at 38 k-points): 80 min on 32 vCPUs (Intel Xeon).", "Together these used 102 vCPU-hours."]}}